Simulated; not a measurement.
{"formula": "MoB", "space_group": "Cmcm", "property": "lattice thermal conductivity", "of": {"temperature_K": 300}, "method": {"name": "the phonons' Boltzmann equation with three-phonon, four-phonon and isotope scattering but none by electrons, and wave-like tunnelling between branches, on forces from r²SCAN", "program": "The DFT code, phono3py 4.13 and FourPhonon 1.3, with our own scripts for the force constants", "known_error": "In our test on six metals, against the lattice's part in published calculations that have the electrons' scattering, three came within 15% and three were about 2 to 4 times too high, and four carbides and nitrides that we checked for their high values were 4 to 9 times too high."}, "notes": ["The conductivity is a mean over directions, for the perfect lattice as it is at 0 K, whether or not that survives to this temperature.", "The force constants were fitted to the forces in 128 randomly displaced supercells, without the long-range forces of Born charges, which need a gap.", "In r²SCAN the crystal has no gap, or one of under 0.1 eV. Heat that electrons carry, which is most of a good metal's, is left out, and so is their scattering of phonons. In our test, InAs, InSb and black phosphorus, whose calculated gaps are under 0.1 eV, came within 13% of their measured conductivities. Cu, TiC and θ-TaN came within 15% of the lattice's part in published calculations that have that scattering, but W was 4 times as high. Al was about 2 to 3.5 times as high as published even without it. TiN, HfN, TaC and NbC, which were checked for their high values, were 4 to 9 times as high as published lattice parts.", "The strongest bonds set the cubic forces' share, which says little of a loosely held atom.", "The carriers' medians are weighted by the heat that each mode carries, and that of the free path needn't be the product of the other two. These medians follow whichever modes still carry the heat, so more scattering can raise them.", "Branches are counted from the lowest at each wavevector.", "The phonons' mesh has 4,046 wavevectors, and a listed mode's share of the heat is that of all its equivalent wavevectors together. The modes nearest Γ also stand for the longer waves that the mesh misses, so their shares, and those of the lowest frequencies, depend on the mesh.", "The grains' walls are taken to scatter every phonon. The values by axis within one grain have the bulk crystal's tunnelling.", "The heat capacity and the diffusivity too are the vibrations' alone.", "The supercells' electrons are smeared by 0.2 eV, which weakens any anomaly that comes from the Fermi surface.", "Wavevectors q are in the reciprocal axes of the conventional cell. After ≡ comes the shortest equivalent one.", "The remaining notes are on the crystal's structure and ground state.", "A real form can lie above another if it is made at high pressure or temperature. DFT can also misrank two forms, as r²SCAN puts rutile above anatase, and hcp Co above bcc."], "caution": "Some of these results are doubtful; see the notes after them.", "values": {"conductivity_W_per_m_K": 42, "conductivity_by_axis_W_per_m_K": {"a": 46, "b": 38, "c": 42}, "isotopically_pure_conductivity_W_per_m_K": 90, "conductivity_in_100_nm_grains_W_per_m_K": 22, "conductivity_by_axis_within_one_100_nm_grain_W_per_m_K": {"a": 24, "b": 20, "c": 22}, "frequency_below_which_heat_is_carried_in_100_nm_grains_cm-1": {"50%": 157, "90%": 208}, "percent_of_heat_by_the_lowest_three_branches_in_100_nm_grains": 88, "lattice_thermal_diffusivity_mm2_per_s": 14, "isochoric_heat_capacity_MJ_per_m3_K": 2.96, "heat_carriers": {"median_free_path_nm": 89, "median_speed_km_per_s": 4.0, "median_lifetime_ps": 23, "percent_of_heat_capacity_that_carries_half_the_heat": 2.6}, "frequency_below_which_heat_is_carried_cm-1": {"50%": 140, "90%": 192}, "percent_of_heat_by_frequency_cm-1": {"0 to 50": 8, "50 to 75": 8, "75 to 100": 9, "100 to 125": 15, "125 to 150": 16, "150 to 175": 23, "175 to 200": 13, "200 to 225": 4, "over 225": 4}, "percent_of_heat_by_branch": {"1": 34, "2": 28, "3": 32, "4": 2, "5": 2, "6": 1, "7 to 12": 1}, "modes_that_carry_the_most_heat": [{"branch": 3, "at": "q = (0, 1/7, 1/17)", "equivalent_wavevectors": 4, "frequency_cm-1": 71, "speed_km_per_s": 8.0, "lifetime_ps": 59, "percent_of_heat": 1.4}, {"branch": 3, "at": "q = (1/17, 0, 0)", "equivalent_wavevectors": 2, "frequency_cm-1": 50, "speed_km_per_s": 7.8, "lifetime_ps": 98, "percent_of_heat": 1.4}, {"branch": 3, "at": "q = (1/17, 1/7, 1/17)", "equivalent_wavevectors": 8, "frequency_cm-1": 89, "speed_km_per_s": 7.8, "lifetime_ps": 30, "percent_of_heat": 1.2}, {"branch": 3, "at": "q = (0, 1/7, 0)", "equivalent_wavevectors": 2, "frequency_cm-1": 44, "speed_km_per_s": 7.8, "lifetime_ps": 94, "percent_of_heat": 1.1}, {"branch": 3, "at": "q = (1/17, 1/7, 0)", "equivalent_wavevectors": 4, "frequency_cm-1": 70, "speed_km_per_s": 8.1, "lifetime_ps": 46, "percent_of_heat": 1.1}, {"branch": 3, "at": "q = (1/17, 0, 1/17)", "equivalent_wavevectors": 4, "frequency_cm-1": 76, "speed_km_per_s": 8.1, "lifetime_ps": 37, "percent_of_heat": 0.9}, {"branch": 3, "at": "q = (0, 0, 1/17)", "equivalent_wavevectors": 2, "frequency_cm-1": 52, "speed_km_per_s": 8.1, "lifetime_ps": 54, "percent_of_heat": 0.8}, {"branch": 3, "at": "q = (1/17, 1/7, 2/17)", "equivalent_wavevectors": 8, "frequency_cm-1": 123, "speed_km_per_s": 6.9, "lifetime_ps": 30, "percent_of_heat": 0.8}], "heat_capacity_weighted_anharmonic_linewidth_percent_of_frequency": 0.32, "cubic_forces_at_classical_thermal_displacements_percent_of_harmonic": 12, "four_phonon_percent_of_heat_carrying_phonons_scattering": 2, "tunnelling_percent_of_conductivity": 0}, "structure": {"cell": {"a": 3.147, "b": 8.493, "c": 3.083}, "sites": [["Mo", "4c", 0, 0.1444, 0.25], ["B", "4c", 0, 0.4402, 0.25]], "relaxed_in": "r²SCAN", "starting_structure": "a calculated one from the Materials Project"}, "ground_state": {"method": "r²SCAN", "program": "dft", "energy_above_hull_meV_per_atom": 12, "magnetic_order": "none"}, "notes_on_the_results": {"notes": ["Its phonons live so long that scattering by electrons, which is left out, may well dominate. So the conductivity may be several times too high, and fall too fast with temperature.", "The conductivity would be 3% higher without four-phonon scattering, and 3% lower in the relaxation-time approximation.", "Our own correction for the longest sound waves, which phono3py's mesh samples poorly, gives 6% of the conductivity.", "By the fitted force constants, the lowest optical mode at Γ is 208 cm⁻¹, moving the atoms mostly along a, with 100% of its kinetic energy on Mo; and the lowest mode of the waves that double the cell, at q = (1, 0, 1/2) ≡ (0, 1, 1/2), is 156 cm⁻¹, with 97% of its kinetic energy on Mo.", "A separate calculation of its harmonic spectrum, by frozen waves, found no imaginary mode at its own wavevectors.", "The remaining notes are on the crystal's structure and ground state.", "The crystal lies 12 meV per atom above another structure of this formula, a measured one (COD 9008953) in space group I4_1/amd."]}, "run_times": {"this_property": ["Drawing of randomly displaced supercells: 1 s on 4 vCPUs (AMD EPYC).", "r²SCAN single point, 116 runs: from 7 s (20 atoms, 90 k-points) to 43 s (32 atoms, 168 k-points) on 16 vCPUs (AMD EPYC), summing to 25 min.", "r²SCAN single point, 16 runs (16 atoms): from 11 s (96 k-points) to 21 s (108 k-points) on 4 vCPUs (AMD EPYC), summing to 4.5 min.", "phono3py and FourPhonon, phonon Boltzmann transport with three-phonon scattering and randomly sampled four-phonon processes, after a fit of force constants to given forces (4 atoms, 4,046 three-phonon q-points): 9.5 min on 16 vCPUs (AMD EPYC).", "Together these used 9.6 vCPU-hours."]}}